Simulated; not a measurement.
{"formula": "Ta4Ni4Ir5", "space_group": "I4/m", "property": "relaxed structure and formation energy", "method": {"name": "r²SCAN", "program": "dft", "known_error": "On magnetic metals in our tests, it missed measured formation enthalpies by 0.08 eV per atom and volumes by 2% on average. Its competing phases and elements may have used any of our builds. Put on one zero, their energies agreed within 0.13 meV per atom in nine of ten, but about one magnetic run in fifty ended in another state."}, "notes": ["A learned potential took the relaxation's first steps, and DFT finished it. No distortion of lower symmetry was looked for, except any that an order of spins or orbitals brings, so the crystal may be unstable against one.", "The values with spin–orbit coupling rest on a further run, with no atom moved and the spins started along c. All the others leave it out.", "The hull is built from a list of measured and predicted phases of these elements, in the same method. Most of those were relaxed by a learned potential and then loosely by DFT, which in a few left the potential's cell as it was.", "In our tests the cohesive energies of 22 transition metals missed by 0.4 eV per atom on average, and a compound carries its elements' errors in proportion.", "The states at the Fermi level are averaged over about 0.1 eV.", "A label such as Ir1 counts that element's sites, in the structure's order.", "The formation energy is relative to bcc Ta, ferromagnetic fcc Ni and fcc Ir.", "Our list of phases has no other structure of this formula, so none was compared."], "caution": "Some of these results are doubtful; see the notes after them.", "structure": {"cell": {"a": 9.806, "c": 3.856}, "sites": [["Ta", "8h", 0.1297, 0.242, 0], ["Ni", "8h", 0.0791, 0.6064, 0], ["Ir", "2a", 0, 0, 0], ["Ir", "8h", 0.3033, 0.4454, 0]], "relaxed_in": "r²SCAN", "before_relaxation": {"source": "a calculated one from the Alexandria database", "space_group": "I4/m", "cell": {"a": 9.888, "c": 3.883}, "sites": [["Ta", "8h", 0.1304, 0.2419, 0], ["Ni", "8h", 0.0803, 0.6069, 0], ["Ir", "2a", 0, 0, 0], ["Ir", "8h", 0.3035, 0.4465, 0]]}}, "values": {"formation_energy_eV_per_atom": -0.497, "energy_above_hull_meV_per_atom": 76, "cohesive_energy_eV_per_atom": 7.12, "band_gap_eV": 0.0, "states_at_fermi_level_per_eV_per_atom": 0.48, "unenhanced_sommerfeld_coefficient_mJ_per_K2_per_mol_of_atoms": 1.12, "density_g_per_cm3": 17.2, "volume_Å3_per_atom": 14.26, "magnetic_order": "ferromagnetic", "kind_of_order_is_decided_in_this_method": true, "net_moment_μB_per_formula_unit": 1.37, "formation_energy_with_spin_orbit_eV_per_atom": -0.503, "band_gap_with_spin_orbit_eV": 0.0, "states_at_fermi_level_with_spin_orbit_per_eV_per_atom": 0.47, "dimensions_of_bonding": 3, "is_polar": false, "nearest_neighbours_Å": {"Ta–Ni": 2.53, "Ta–Ir": 2.62}, "neighbours": {"Ta": "4 Ni (1 at 2.53, 2 at 2.62 and 1 at 3.04 Å), 6 Ir at 2.62 to 2.74 Å and 2 Ta at 3.05 Å [cuboctahedron]", "Ni": "4 Ta (1 at 2.53, 2 at 2.62 and 1 at 3.04 Å), 5 Ni (1 at 2.60 and 4 at 2.66 Å) and 3 Ir (1 at 2.71 and 2 at 2.74 Å) [cuboctahedron]", "Ir1": "4 Ta at 2.69 Å and 8 Ir at 2.78 Å [cuboctahedron]", "Ir2": "5 Ta (1 at 2.62, 2 at 2.68 and 2 at 2.74 Å), 3 Ni (1 at 2.71 and 2 at 2.74 Å) and 4 Ir (2 at 2.78 and 2 at 2.83 Å) [cuboctahedron]"}, "lowest_mixture_of_other_formulas": [{"formula": "TaNi2Ir", "space_group": "Cmcm", "share_of_atoms": 0.615, "formation_energy_eV_per_atom": -0.496, "structure_is_from": "OQMD"}, {"formula": "TaIr2", "space_group": "I4_1/amd", "share_of_atoms": 0.231, "formation_energy_eV_per_atom": -0.723, "structure_is_from": "our own calculations"}, {"formula": "TaIr", "space_group": "Cmcm", "share_of_atoms": 0.154, "formation_energy_eV_per_atom": -0.652, "structure_is_by_analogy": true}], "energy_above_that_mixture_meV_per_atom": 76}, "notes_on_the_results": {"notes": ["The TaIr in the mixture lies 11 meV per atom below a measured form, which is in space group Pmma (COD 1523600).", "DFT often gives a metal weak moments that the real one lacks, so this one's may not be real."]}, "run_times": {"relaxation_and_ground_state": ["The learned potential PET-OMat, first guess at the structure, which DFT may not use (13 atoms): 12 s on 4 vCPUs (AMD EPYC).", "r²SCAN single point, 4 runs (13 atoms): from 14 s (180 k-points, light settings) to 26 s (192 k-points, spin-polarised, light settings) on 4 vCPUs (Intel Xeon), summing to 82 s.", "r²SCAN single point, 5 runs (spin-polarised): from 35 s (26 atoms, 90 k-points, light settings) to 2.4 min (26 atoms, 324 k-points) on 16 vCPUs (Intel Xeon), summing to 5.9 min.", "r²SCAN relaxation, 3 runs (spin-polarised, 5 steps): from 30 s (13 atoms, 192 k-points) to 4.1 min (26 atoms, 324 k-points) on 16 vCPUs (Intel Xeon), summing to 8.2 min.", "r²SCAN single point, 5 runs (spin-polarised, light settings): from 1.8 min (13 atoms, 180 k-points) to 10 min (26 atoms, 96 k-points) on 16 vCPUs (Intel Xeon), summing to 23 min.", "r²SCAN single point with band energies (13 atoms, 648 k-points, bands at 195 k-points, spin-polarised): 64 s on 16 vCPUs (Intel Xeon).", "r²SCAN single point with density of states (13 atoms, 162 k-points, 1,296-point k-mesh for the density of states, spin-polarised): 28 s on 16 vCPUs (Intel Xeon).", "r²SCAN+SOC single point with density of states (13 atoms, 162 k-points, 1,296-point k-mesh for the density of states): 2.2 min on 16 vCPUs (Intel Xeon).", "Together these used 11 vCPU-hours."]}}